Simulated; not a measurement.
{"property": "adsorption energy", "adsorbate": "F", "adsorbate_name": "fluorine atom", "adsorbate_formula": "F", "surface": "bare monoclinic ZrO₂(-111)", "series": ["Adsorption of single atoms on bare monoclinic ZrO₂(-111), changing the element", "Adsorption of the radicals CH3, NH2, OH and F on bare monoclinic ZrO₂(-111), changing the element", "Adsorption of F on bare oxides, changing the oxide", "Adsorption of F on monoclinic ZrO₂(-111), changing how the surface is ended"], "definition": "The energy of the slab with one adsorbate, less those of the relaxed clean slab and the free adsorbate, so that a negative one means binding. It has no zero-point, thermal or spin–orbit term.", "method": "Plane-wave PAW DFT, with a dipole correction and Gaussian smearing of 0.01 eV, extrapolated to none. r²SCAN+rVV10 relaxed the slabs at a cutoff of 570 eV with the Γ point. rev-vdW-DF2, RPBE-D3, HSE06-D3 and ωB97M-V are self-consistent single points on those structures, at 510 eV (570 for ωB97M-V). D3 is the dftd3 library's, with zero damping for RPBE and Becke–Johnson damping for HSE06. The free adsorbate is in a box, at Γ. The DFT code's cutoffs are the middle of a smooth edge, and its single points have its search for lower electronic states. Its runs with the adsorbate are spin-polarised, with the total moment held.", "slab": "The slab was cut from the bulk crystal, with 3 trilayers, of which the lowest is held. Its back is bare and relaxed. Its cell has 72 O and 36 Zr, and one adsorbate on one side, which is 0.75 per nm².", "search": "The learned potential PET-MAD with D3 and another learned potential proposed poses from 128 starts and 32 further moves. DFT took a few steps in 10 trials, and went on to relax 4. The search didn't look for reactions with the surface or for sites beneath it, which may lie lower. Starts were put in contact, so a barrier may lie between the gas and a structure here.", "known_errors": "Against 25 measured energies of small molecules on bare MgO, TiO₂ and ZnO, r²SCAN+rVV10 passed our check. It missed them by 0.12 eV on average (20% of their mean), always binding too strongly, and changes between like cases by 0.08 eV (23%). The other methods' errors in the energies were 9% in rev-vdW-DF2, 17% in RPBE-D3, 24% in HSE06-D3 and 19% in ωB97M-V. None of those adsorbates had F, so this case counts as unchecked. In 76 adsorptions of molecules on silicon and, less often, its oxide and nitride, mostly weak ones, the mean differences from our values corrected to CCSD(T) were 8% (0.05 eV) for r²SCAN+rVV10, 10% for rev-vdW-DF2, 12% for ωB97M-V, 15% for RPBE-D3 and 17% for HSE06-D3. In 70 random cases, two searches that were at least as thorough as this one differed by over 0.05 eV in five (by up to 1.2 eV, or about 50%), and in a sixth only one of them found a minimum with the molecule whole. So a lower structure is missed in a few per cent or more. In 25 cases, 1.3 to 2 times the area moved the energy by 0.02 eV on average (1%), and 0.19 at most. In 27 cases on nine crystalline faces, a slab half as thick again moved it by 0.01 eV on average (1%) and 0.08 at most, but on rutile TiO₂(110) the thickness moved it by up to 0.3 eV (12%).", "adsorption_energy_eV": {"r²SCAN+rVV10": -3.14, "rev-vdW-DF2": -3.12, "RPBE-D3": -2.74, "HSE06-D3": -2.78, "ωB97M-V": -2.97}, "the_same_from_half_of_F2_eV": {"r²SCAN+rVV10": -2.28, "rev-vdW-DF2": -1.94, "RPBE-D3": -1.76, "HSE06-D3": -2.0, "ωB97M-V": -2.15}, "in_r²SCAN+rVV10": {"geometry": {"about": "A bond here is a distance within 0.4 Å of the sum of two covalent radii, or 0.3 Å with H.", "binding": "It is bonded to 2 Zr of the surface.", "bonds_to_the_surface": {"adsorbate F to surface Zr (which had bonds to 6 O)": {"ang": [2.06], "bond_index_ICOBI": [0.51]}, "adsorbate F to surface Zr (which had bonds to 7 O)": {"ang": [2.66], "bond_index_ICOBI": [0.11]}}, "height_of_its_lowest_F_over_the_outermost_O_ang": 0.19, "largest_move_in_the_slab_but_for_H_ang": {"O": 0.53}, "shortest_distance_to_its_periodic_images_ang": 11.97}, "parts_of_the_energy_eV": {"straining_the_slab": 2.27, "joining_the_two_in_those_shapes": -5.41}, "rVV10's_term_within_the_whole_eV": -0.13, "bader_charges_e": {"net_on_the_adsorbate's_atoms": -0.78, "at_its_closest_bonds_before_and_after": {"surface Zr (which had bonds to 6 O)": [2.65, 2.7], "surface Zr (which had bonds to 7 O)": [2.65, 2.66]}}, "shift_of_the_vacuum_level_on_adsorption_eV": 0.13, "moments_muB": {"free_adsorbate": 1.0, "clean_slab": 0.0, "slab_with_the_adsorbate": 1.0, "of_which_on_the_adsorbate_by_hirshfeld": 0.0, "largest_on_an_atom_of_the_slab": {"O": 0.81}}, "vibrations": {"about": "Harmonic and unscaled. The slab is fixed but for atoms bonded to the adsorbate (unless 6.5 or more times as heavy as their partner), so some modes are partly the slab's. The zero-point change is with all of it fixed. The adsorbed list has only modes with over 12% of their kinetic energy on the adsorbate. Modes against the surface are rough, and those under 100 cm⁻¹ aren't listed.", "adsorbed_per_cm": [466], "change_of_zero_point_energy_on_adsorption_eV": 0.05}, "structure": {"about": "In Å, from the slab's nearest atom, with z along the outward normal.", "cell_ang": [[11.97, 0.0, 0.0], [-4.981, 11.115, 0.0], [0.0, 0.0, 26.0]], "adsorbate": ["F 0.47 1.29 1.54"], "nearest_atoms_of_the_slab": ["Zr 0.00 0.00 0.00", "O 1.27 1.49 -0.89", "O 2.07 -0.54 0.68", "O -1.27 1.80 -0.32", "O 1.98 3.35 0.81", "Zr 0.04 3.37 -0.07", "Zr 2.95 1.43 0.40", "O -1.92 -0.52 0.49", "O -1.08 4.16 1.32", "Zr -3.18 1.20 0.11"]}}, "orbital_levels_from_the_vacuum_eV": {"about": "A thin slab's edges differ from a thick crystal's, and may be those of either face. An empty level within 1.2 eV of the vacuum is left out.", "r²SCAN+rVV10": {"clean_slab_over_the_whole_zone": {"highest_filled": -6.85, "lowest_empty": -2.74}, "free_adsorbate": {"highest_filled": -10.74, "lowest_empty": -8.07}, "with_the_adsorbate_on_the_mesh": {"highest_filled": -7.01, "lowest_empty": -5.76, "shares_of_those_on_the_adsorbate": [0.0, 0.0]}}, "HSE06": {"clean_slab_over_the_whole_zone": {"highest_filled": -7.54, "lowest_empty": -2.34}, "free_adsorbate": {"highest_filled": -12.13, "lowest_empty": -7.11}, "with_the_adsorbate_on_the_mesh": {"highest_filled": -7.68, "lowest_empty": -5.16, "shares_of_those_on_the_adsorbate": [0.0, 0.0]}}}, "runs_below": "They are those on the slab with its adsorbate, and any that ran out of memory. The references' had like inputs, and are left out with their warnings. The first steps were stopped after six on purpose, which the DFT code can call a failure.", "run_times": ["relaxations with a learned potential, and not DFT, 2 runs (109 atoms): 1 to 13 s each on one shared H100.", "anneals by molecular dynamics, and relaxations with a learned potential, and not DFT (109 atoms): 22 s on one shared H100.", "search for poses with the learned potential PET-MAD-S 1.6.0 and D3 (109 atoms): 664 s on 16 vCPUs (AMD EPYC).", "r²SCAN+rVV10 first steps from several poses in the DFT code, 3 runs (109 atoms): 201 to 610 s each on 8 vCPUs (AMD EPYC).", "r²SCAN+rVV10 relaxation, 4 runs (109 atoms): 101 to 137 s each on 8 vCPUs (AMD EPYC).", "r²SCAN+rVV10 forces at displaced structures, for vibrations, in the DFT code (109 atoms): 670 s on 8 vCPUs (AMD EPYC).", "r²SCAN+rVV10 single point (109 atoms): 216 s on 8 vCPUs (AMD EPYC).", "rev-vdW-DF2 and RPBE single points (109 atoms): 113 s on 8 vCPUs (AMD EPYC).", "HSE06 single point (109 atoms): 24 s on one H200.", "ωB97M-V single point (109 atoms): 95 s on one H100."]}